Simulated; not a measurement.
{"formula": "Na4CeDy3S8", "space_group": "R-3m", "property": "refractive index and optical absorption", "method": {"name": "r²SCAN by independent particles, moved to HSE06's gap, without excitons, local fields, phonons or spin–orbit coupling", "program": "our DFT code", "known_error": "We have no test on magnets or with 4f electrons held in the core, and in our tests on 54 other crystals with direct gaps over 1.2 eV, it missed the refractive index measured below the gap by 3% on average."}, "notes": ["Spin–orbit coupling, which is left out, splits a partly filled f shell, and may change the gap and this spectrum markedly.", "The onsets share the error of HSE06's gap. We have no test on such magnets, and in our tests on 44 magnetic insulators of 3d metals HSE06 missed the measured gap by 0.7 eV on average.", "The remaining notes are on the crystal's structure and ground state.", "Dy is calculated as trivalent, with its 4f electrons held in the core, so their moment and levels are left out. Its PAW file is pslibrary's, regenerated with an added f projector that was set by agreement with VASP.", "r²SCAN leaves the 4f electron of trivalent Ce at the Fermi level, which can make an insulator a metal. A partly filled 4f shell has several states in r²SCAN, and a calculation can end in one that is up to 0.1 eV per atom above the lowest.", "Beside the open 4f shell of trivalent Ce, Eu or Yb, the gap in r²SCAN usually opens at the 4f levels, and was 4 to 8 times too narrow in our tests on five oxides.", "r²SCAN can choose the wrong magnetic order, or give one to a crystal that really has none."], "caution": "Some of these results are doubtful; see the notes after them.", "values": {"refractive_index_at_long_wavelengths": 2.06, "electronic_permittivity": 4.24, "refractive_index_at_589_nm": 2.12, "refractive_index_at_589_nm_by_polarisation": {"across c": 2.15, "along c": 2.04}, "birefringence_at_long_wavelengths": 0.099, "birefringence_at_589_nm": 0.114, "abbe_number": 25, "onset_of_direct_absorption_at_1_per_μm_eV": 3.07, "onset_above_band_gap_eV": 0.3, "onset_of_direct_absorption_at_10_per_μm_eV": 5.5, "direct_absorption_at_589_nm_per_μm": 0, "efficiency_of_an_ideal_solar_cell_0.5_μm_thick_by_direct_absorption_percent": 3.3}, "structure": {"cell": {"a": 8.04, "c": 19.85}, "sites": [["Na", "3a", 0, 0, 0], ["Na", "9e", 0.5, 0, 0], ["Ce", "3b", 0, 0, 0.5], ["Dy", "9d", 0.5, 0, 0.5], ["S", "6c", 0, 0, 0.2424], ["S", "18h", 0.1621, 0.8379, 0.0898]], "relaxed_in": "r²SCAN", "starting_structure": "a calculated one from the Alexandria database"}, "ground_state": {"method": "r²SCAN", "program": "our DFT code", "energy_above_hull_meV_per_atom": 6, "magnetic_order_without_the_4f_moments_of_Dy": "ferromagnetic", "kind_of_order_is_decided_in_this_method": false}, "notes_on_the_results": {"notes": ["Every transition is moved up by 2.08 eV, which makes the least direct gap 2.77 eV, as in HSE06. That is also its band gap. The calculated cell is nearly 4 copies of a smaller one, whose bands it folds together, so the least direct gap here may be an indirect gap of that smaller cell.", "The transition across r²SCAN's least direct gap, at Γ in this cell's folded zone, is weak: its Kane energy 2|p|²/m is 0.04 eV, as a mean over polarisations (0.06 across c and 0.00 along c). That is summed over the 2 transitions within about 0.03 eV of the lowest. The first transition at that point whose mean Kane energy is 1 eV or more lies 2.65 eV higher.", "Some polarisation reaches 1 per μm at 3.04 eV, but from 4.28 to 5.35 eV none does, and only at 5.37 eV do they all. By axis, it is first reached at 3.04 eV across c and 5.37 eV along c. In between, the strongest absorption falls back to 0.19 per μm, at 4.74 eV.", "Up to 10 eV, the mean ε₂, smoothed by 0.1 eV, has peaks of 7.3 at 6.2 eV and 9.2 at 8.9 eV.", "Sunlight (AM1.5G) offers 3.3 mA/cm² above the band gap of 2.77 eV, of which a film 500 nm thick on a mirror, with no reflection at its front, absorbs 1.5. With only the radiative loss of a perfect absorber with that gap, a film's efficiency would be 3.3%. That is as uncertain as the absorption near the edge.", "The shift exceeds the gap that it corrects, so the strength of the absorption near the edge is uncertain. Where that absorption is strong, the index is uncertain too, even at long wavelengths. In a magnet one shift for all transitions is crude, and those within an ion's own shell, which colour many such crystals, are missing. The 4f electrons of Dy are held in the core, so every transition from or to them is missing, and the real crystal can absorb light below these onsets. r²SCAN misplaces the f levels of Ce, so the transitions from or to them are unreliable.", "A weaker band lies below the main absorption, and the onset at 1 per μm may be either's.", "The remaining notes are on the crystal's structure and ground state.", "The magnetic order is undecided, since the lowest states are too close to rank with confidence."]}, "run_times": {"this_property": ["Our DFT code, HSE06 single point with band energies (16 atoms, 3×3×3 k-mesh, bands at 4 k-points, spin-polarised): 4.0 min on 16 vCPUs (Intel Xeon).", "Our DFT code, r²SCAN single point with independent-particle optics, 2 runs (16 atoms, 128 k-points, spin-polarised): 39 s (1 k-point for the optics, 51 empty bands) and 6.3 min (96 empty bands, k·p interpolation between the k-points) on 16 vCPUs (Intel Xeon).", "Together these used 2.9 vCPU-hours."]}}